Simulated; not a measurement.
{"step": "Ir(MeCp)* → Ir(cyclo[C(CH2)CHCHCHCH])* + H*", "abbreviations": {"MeCp": "methylcyclopentadienyl, C6H7"}, "face": "Ir(100)", "about": "Part of a network of reactions for the thermal atomic layer deposition of Ir on itself. The slab was cut from the crystal at rev-vdW-DF2's lattice (a = 3.859 Å), and is 7.7 Å thick, with its lowest 60% of atoms held. In rev-vdW-DF2 its surface energy is 22% above that of the lowest face that was tried, (111). In rev-vdW-DF2's tests of this slab with Cl, CO and an adatom, a finer k-mesh than the energies' moved an energy of adsorption by up to 0.009 eV (0.5%), a wider cell (where the site was the same) by 0.02 eV (0.9%), and more held layers by 0.06 eV (3.3%), where the percentages are of those energies' mean size. This face is as it was cut. A real clean Ir(100) takes on a denser, nearly hexagonal top layer, which many adsorbates undo, and which wasn't calculated.", "method": "Plane-wave PAW DFT in our DFT code. rev-vdW-DF2 made the structures and vibrations, from starts that learned potentials proposed, and r²SCAN+rVV10, optB88-vdW and RPBE are single points on those structures. optB88-vdW is close kin to rev-vdW-DF2, so their agreement shows little, and RPBE has no dispersion, so it binds large fragments too weakly. A star marks what is adsorbed. Each fragment is alone in its cell on a clean face, where a film that grows is crowded and rough. Energies are electronic, with no zero-point energy unless they say so. The slab is Ir80, with its lowest 48 atoms held, in a cell of 1.19 nm² by 25 Å, with a dipole correction. Its k-mesh is 2×2 shifted for structures and 3×3 shifted for energies, which are extrapolated from a Gaussian smearing of 0.2 eV. Each energy had a search for lower electronic states. rev-vdW-DF2's also tested for a magnet, and the other methods have spin only where it found one. Wavenumbers are with the slab held still, so by the reduced mass the stretch of a bond to one of its atoms is too low, by up to about half where that atom is much the lighter. Reactants and products are each at their lowest found, and apart, from runs that aren't among those timed here. Atoms count as bonded within 1.22 times the sum of their covalent radii plus 0.1 Å, and hollows of different stacking aren't told apart.", "search": "The learned potential PET-MAD began 18 scans and 40 guesses with the bonds half made, and refined the lowest, which it also tried at 24 other places. Another learned potential climbed from 32 copies of the lowest tops. DFT tried 1 of the lowest paths, and a lower one may exist. Moves between sites and conformers are taken to be faster than the step. One calculator jumped between all these structures, which is the likely cause of any warning on its trajectory's energy.", "known_errors": ["Against 15 barriers of small molecules on Ru, Rh, Ir and NiAl, derived from measurements (three are those of functionals that match molecular beams, one of them RPBE), the mean absolute error was 0.41 eV (46% of the mean size) in rev-vdW-DF2, 0.50 (55%) in r²SCAN+rVV10, 0.35 (39%) in optB88-vdW and 0.16 (18%) in RPBE. On average rev-vdW-DF2 put the 7 from the gas 0.56 eV (77%) too low, the 5 splittings on the surface 0.29 eV (31%) too low and the 3 recombinations 0.28 eV (22%) too high. In rev-vdW-DF2, 29 differences between them of over 0.2 eV (0.87 on average) were 58% off, and 86% had the right sign. So rev-vdW-DF2 missed our pass mark (0.2 eV and 25%, with differences under 50% off and 85% right in sign). RPBE met it. Trends between faces are barely tested. No measured case had a halogen, a precursor or a large ligand, or was on Mo or a silicide.", "In all 26 whole reactions that were checked against tabulated enthalpies (of metal halides, carbonyls and RuO₄), all four methods put the way from the gaseous precursor to the film too far uphill, by a mean 1.6 to 1.9 eV a molecule (47% to 57% of the mean size). Their spread doesn't show this error, and how it's shared among the steps is unknown.", "A random 162 steps were searched again on PET-MAD alone, about three times as hard and from another seed. In rev-vdW-DF2 its top was over 0.1 eV lower (about 14% of a typical barrier) in 24, and that much higher in 11. Only 10 of the lower ones were converged saddles that lead to the products, and those were at most 0.5 eV lower.", "As a test of the program alone, VASP made r²SCAN+rVV10 single points on the same structures for 1099 steps of smaller fragments without spin. Its barriers differed from our DFT code's by a mean 0.004 eV (0.6% of their mean size), and by at most 0.03."], "outcome": "The top is a saddle that was converged on DFT's forces, with a negative curvature along its mode. DFT relaxations from its two sides gave the structures before and after it. Those could stop at 0.05 eV/Å, so either may be a shelf and no true minimum.", "top_above_the_reactants_eV": {"rev-vdW-DF2": 0.58, "r²SCAN+rVV10": 0.55, "optB88-vdW": 0.75, "RPBE": 1.29, "range": "0.74 eV, 93% of their mean size (0.20 eV without RPBE)"}, "reaction_energy_eV": {"rev-vdW-DF2": -0.53, "r²SCAN+rVV10": -0.66, "optB88-vdW": -0.38, "RPBE": 0.29, "range": "0.95 eV, 204% of their mean size (0.28 eV without RPBE)", "signs": "differ, but only by RPBE's"}, "rates": {"about": "By transition-state theory, at kT/h over the highest in free energy of the top and the two sides, with no tunnelling, diffusion or count of equivalent paths. Where two fragments meet, a constant is per site, and is to be multiplied by both coverages. The adsorbate's atoms vibrate harmonically on a rigid slab, with imaginary modes and those under 50 cm⁻¹ raised to that, which understates the entropy of what is loosely bound.", "°C": [200, 300, 400], "forward": {"rev-vdW-DF2_zero_point_change_to_the_top_eV": -0.17, "rev-vdW-DF2_prefactor_over_the_top_at_300_°C_per_s": "1.2e+11", "log10_rate_constant_per_s": {"rev-vdW-DF2": [6.7, 7.5, 8.0], "r²SCAN+rVV10": [7.0, 7.7, 8.2], "optB88-vdW": [4.9, 6.0, 6.8], "RPBE": [-0.9, 1.2, 2.7], "range": [7.9, 6.5, 5.5], "range_without_RPBE": [2.1, 1.7, 1.4]}}, "backward": {"rev-vdW-DF2_zero_point_change_to_the_top_eV": 0.03, "rev-vdW-DF2_prefactor_over_the_top_at_300_°C_per_s": "5.5e+12", "log10_rate_constant_per_s": {"rev-vdW-DF2": [0.6, 2.7, 4.2], "r²SCAN+rVV10": [-0.5, 1.8, 3.4], "optB88-vdW": [0.4, 2.6, 4.1], "RPBE": [1.7, 3.7, 5.0], "range": [2.2, 1.9, 1.6], "range_without_RPBE": [1.1, 0.9, 0.8]}}}, "in_rev-vdW-DF2": {"apart": {"Ir(MeCp)*": "Ir to 4 Ir", "Ir(cyclo[C(CH2)CHCHCHCH])*": "Ir to 4 Ir; C to 1 Ir (×5)", "H*": "H to 2 Ir"}, "along_the_path": {"before": {"eV_against_the_top_on_the_structures_mesh": -0.04, "parting_C2–H3_Å": 1.19, "bonded": "Ir to 4 Ir; C to 1 Ir (×4)"}, "top": {"eV_against_the_top_on_the_structures_mesh": 0.0, "parting_C2–H3_Å": 1.41, "bonded": "Ir to 4 Ir; C to 1 Ir (×4)"}, "after": {"eV_against_the_top_on_the_structures_mesh": -0.7, "parting_C2–H3_Å": 2.52, "bonded": "Ir to 4 Ir; C to 1 Ir (×4)"}}, "at_the_top": {"bonds_to_the_slab_Å": {"Ir1–Ir(s)": [2.46, 2.46, 2.77, 2.77], "C7–Ir(s)": [2.22], "C9–Ir(s)": [2.12], "C11–Ir(s)": [2.12], "C13–Ir(s)": [2.22]}, "own_bonds_Å": {"Ir1–C2": 2.26, "Ir1–H3": 1.71, "Ir1–C6": 2.1, "C2–C6": 1.46, "C6–C7": 1.49, "C7–C9": 1.5, "C9–C11": 1.51, "C6–C13": 1.49, "C11–C13": 1.5}, "bader_charge_e": -0.15, "bader_charges_e": {"Ir1": 0.06, "C2": -0.08, "C6": -0.08, "C7": -0.08, "C9": -0.1, "C11": -0.1, "C13": -0.08}, "work_function_eV": {"clean": 5.81, "with_it": 4.43}, "d_band_centre_of_the_bonded_atoms_when_clean_eV": -2.02, "largest_move_of_a_slab_atom_Å": 0.17, "wavenumbers_cm-1": "671i 94 108 135 138 152 199 314 344 386 426 439 484 586 616 726 747 835 840 856 890 893 932 945 958 1010 1064 1103 1149 1198 1218 1218 1245 1338 1406 1833 2986 2998 3001 3036 3037 3082", "structure_Å": "Ir1 0.00 0.00 1.75; C2 -0.95 0.00 3.79; H3 0.40 0.00 3.41; H4 -0.90 0.92 4.39; H5 -0.90 -0.92 4.39; C6 -1.88 0.00 2.67; C7 -2.64 1.19 2.18; H8 -2.47 2.15 2.68; C9 -4.06 0.75 2.01; H10 -4.82 1.25 2.63; C11 -4.06 -0.75 2.01; H12 -4.82 -1.25 2.63; C13 -2.64 -1.19 2.18; H14 -2.47 -2.15 2.68; Ir(s) -1.76 -1.41 0.15; Ir(s) -1.76 1.41 0.15; Ir(s) 1.07 -1.44 0.06; Ir(s) 1.07 1.44 0.06; Ir(s) -4.45 1.36 0.01; Ir(s) -4.45 -1.36 0.01"}}, "doubts": ["Some of these results are doubtful; see the notes after them."], "notes_on_the_results": {"doubts": ["Ir(cyclo[C(CH2)CHCHCHCH])* has a ring that lies on the slab, and holds its Ir by only one carbon, so it's well on the way to splitting."]}, "run_times": ["a search for a fragment's poses with the learned potential PET-MAD (94 atoms): 675 s on 16 vCPUs (Intel Xeon).", "a search for a step's saddles with the learned potential PET-MAD (94 atoms): 2,330 s on 16 vCPUs (Intel Xeon).", "rev-vdW-DF2 search for a saddle and its ends in our DFT code, with the learned potential PET-MAD choosing the steps (94 atoms): 933 s on 16 vCPUs (Intel Xeon).", "rev-vdW-DF2 relaxation of a slab in our DFT code (80 atoms): 58 s on 16 vCPUs (Intel Xeon).", "rev-vdW-DF2 single point on a slab in our DFT code, with a search for lower electronic states, 3 runs (80 to 94 atoms): 29 to 752 s each on 16 vCPUs (AMD EPYC, Intel Xeon).", "r²SCAN+rVV10 single point on a slab in our DFT code, with a search for lower electronic states, 2 runs (80 to 94 atoms): 193 to 535 s each on 16 vCPUs (AMD EPYC, Intel Xeon).", "optB88-vdW single point on a slab in our DFT code, with a search for lower electronic states, 2 runs (80 to 94 atoms): 49 to 130 s each on 16 vCPUs (AMD EPYC, Intel Xeon).", "RPBE single point on a slab in our DFT code, with a search for lower electronic states, 2 runs (80 to 94 atoms): 56 to 120 s each on 16 vCPUs (AMD EPYC, Intel Xeon).", "searches for saddles and their ends with a learned potential, and not DFT (94 atoms): 21 s on one shared H100.", "rev-vdW-DF2 force constants of an adsorbate by finite differences in our DFT code, 3 runs (94 atoms): 583 to 1,065 s each on 16 vCPUs (AMD EPYC)."]}